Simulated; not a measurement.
{"material": "amorphous Si₀.₅Y₀.₅O₁.₂₇N₀.₃₂ on GaN", "family": "amorphous insulators on GaN and silicon carbide", "design": {"channel": "GaN", "host": "Y", "guest": "Si", "share": 0.5, "nitrogen": 0.2}, "what": "one cell of amorphous Si₀.₅Y₀.₅O₁.₂₇N₀.₃₂", "formula": "Y21N13O54Si21", "method": "Quenched from the melt with the learned potential PET-MAD, which also gave the vibrations, and relaxed with its cell in r²SCAN (our DFT code). The gap with vibrations is from one snapshot, so its difference from the gap at rest is noisy. A gap is at Γ. It passes over one filled level for every 20 anions, and up to as many empty ones that are spread over fewer than ten atoms. The optical permittivity is from r²SCAN in VASP.", "check_against_measurements": {"summary": "Barriers for holes were compared with 18 photoemission values from three groups, mostly of simple oxides on GaN. A change of insulator within one group's values was 0.63 eV off, against 1.03 eV for predicting no change, but among the metal oxides alone it was hardly better than predicting no change. Barriers for electrons failed the same check (1.6 eV off, no better than no change), and oxynitrides, the interface's own dipole and the other properties are unchecked.", "properties": {"barrier for holes": {"bar": "missed, with an error in a change of 0.63 eV, where 0.5 was allowed and predicting no change gives 1.03", "least_change_taken_as_resolved": "0.65 eV"}}, "failed": {"barrier for electrons": "an error in a change of 1.63 eV, against a bar of 0.50 and 1.60 for predicting no change"}}, "known_limit": "Against 12 measured cases on GaN and SiC, ten of this method's conduction edges were within about 0.8 eV, as often high as low. MgO's was about 3 eV too low, and that of an oxide of Al and Ti 1.5 eV too high. So a change in the barrier for electrons between insulators was no better than predicting none.", "caveats": ["By our own rule, a cell is partly crystallised if its cations' strongest Bragg peak is over half a perfect crystal's. Glassy ones have 0.15 to 0.4 of it, and some lie between.", "The hybrid's gaps of these glasses can miss those of real films by about 2 eV either way. Silica's is 9.9 eV against a measured 8.9 (Afanas'ev and Stesmans, 2000), and MgO's barriers on GaN are 2.3 eV for holes and 0.1 for electrons, against a measured 1.2 and 2.8 (Supardan and colleagues, 2019)."], "quench_ps": 13.8, "partly_crystallised": false, "density_g_cm3": 3.894, "optical_permittivity_zz": 3.346, "gap_ev": {"r2scan": 3.707, "hse06": 4.613, "dielectric_dependent_pbe0": 5.758, "dielectric_dependent_pbe0_with_vibrations": 5.277}, "cations": {"Si": {"anions_around": 4.0, "median_bond_angstrom": 1.663}, "Y": {"anions_around": 6.619, "median_bond_angstrom": 2.345}}, "largest_force_left_ev_angstrom": 0.029, "structure_from_learned_potential": {"lattice_angstrom": [[11.453, 0.0, 0.0], [0.0, 11.453, 0.0], [0.0, 0.0, 11.453]], "sites_fractional": [["Si", 0.4334, 0.6213, 0.353], ["O", 0.2223, 0.1168, 0.6388], ["Si", 0.3803, 0.2581, 0.0799], ["O", 0.4786, 0.4783, 0.686], ["O", 0.2539, 0.2893, 0.1421], ["O", 0.98, 0.0731, 0.62], ["O", 0.1285, 0.9389, 0.5182], ["O", 0.1062, 0.7273, 0.4026], ["O", 0.7268, 0.7426, 0.2681], ["Si", 0.1093, 0.073, 0.5596], ["O", 0.1108, 0.987, 0.8027], ["O", 0.6054, 0.3761, 0.2929], ["O", 0.0591, 0.8626, 0.1165], ["O", 0.355, 0.1999, 0.4559], ["Si", 0.1977, 0.6326, 0.4768], ["Si", 0.5891, 0.391, 0.656], ["O", 0.5312, 0.0338, 0.4762], ["O", 0.788, 0.1795, 0.882], ["Si", 0.5658, 0.6612, 0.9428], ["Si", 0.6543, 0.0214, 0.5422], ["Y", 0.6528, 0.8564, 0.7343], ["O", 0.4223, 0.8231, 0.6981], ["O", 0.2002, 0.5811, 0.0278], ["O", 0.9852, 0.7536, 0.9054], ["O", 0.1919, 0.3635, 0.8399], ["O", 0.4002, 0.2227, 0.6988], ["O", 0.91, 0.9623, 0.9777], ["Si", 0.8485, 0.4812, 0.2932], ["O", 0.6359, 0.68, 0.6499], ["Y", 0.2353, 0.138, 0.8498], ["O", 0.2041, 0.0713, 0.0255], ["O", 0.6919, 0.3266, 0.0186], ["N", 0.6029, 0.3369, 0.5208], ["O", 0.0396, 0.2086, 0.8872], ["Y", 0.8404, 0.1322, 0.3067], ["Y", 0.9987, 0.5562, 0.0401], ["Y", 0.265, 0.4756, 0.1942], ["O", 0.8659, 0.7392, 0.0806], ["O", 0.7195, 0.4692, 0.6729], ["O", 0.4924, 0.9503, 0.1396], ["O", 0.6322, 0.6677, 0.0753], ["Y", 0.0252, 0.1086, 0.0598], ["O", 0.8358, 0.1627, 0.11], ["Si", 0.3111, 0.6752, 0.0009], ["Y", 0.8999, 0.9195, 0.5269], ["N", 0.4323, 0.5957, 0.9545], ["O", 0.6196, 0.1066, 0.0196], ["O", 0.4212, 0.3972, 0.0733], ["N", 0.2975, 0.5743, 0.3913], ["Y", 0.3141, 0.9275, 0.0656], ["Si", 0.7099, 0.5958, 0.7398], ["N", 0.9046, 0.3481, 0.3261], ["Y", 0.7742, 0.3778, 0.8512], ["Y", 0.1036, 0.8985, 0.3058], ["Si", 0.7375, 0.1908, 0.0165], ["N", 0.4443, 0.1748, 0.1856], ["O", 0.1488, 0.3635, 0.3344], ["Y", 0.0655, 0.3532, 0.5196], ["Y", 0.5272, 0.1415, 0.8263], ["O", 0.8823, 0.7225, 0.4877], ["Si", 0.5576, 0.0786, 0.1519], ["N", 0.7969, 0.53, 0.1612], ["O", 0.539, 0.5497, 0.4421], ["Y", 0.1951, 0.8457, 0.7139], ["Y", 0.38, 0.412, 0.8626], ["N", 0.3919, 0.2266, 0.9366], ["N", 0.6626, 0.5669, 0.8739], ["O", 0.2482, 0.6882, 0.5949], ["Y", 0.4379, 0.6535, 0.6023], ["Si", 0.0341, 0.323, 0.2524], ["O", 0.9917, 0.3363, 0.701], ["O", 0.2356, 0.3462, 0.5885], ["Si", 0.9552, 0.8383, 0.0231], ["O", 0.7512, 0.5122, 0.4024], ["O", 0.0722, 0.5574, 0.5102], ["O", 0.9351, 0.9634, 0.3514], ["Si", 0.627, 0.4369, 0.4182], ["Si", 0.0525, 0.3423, 0.8286], ["Y", 0.9334, 0.0582, 0.8024], ["Si", 0.9277, 0.7623, 0.7719], ["Si", 0.7557, 0.6748, 0.1504], ["Si", 0.3113, 0.2286, 0.5891], ["O", 0.7685, 0.0867, 0.4938], ["O", 0.0272, 0.7715, 0.6769], ["N", 0.0443, 0.1762, 0.2312], ["Y", 0.4615, 0.9236, 0.3298], ["Si", 0.4185, 0.843, 0.8417], ["O", 0.1044, 0.1698, 0.4591], ["N", 0.2911, 0.786, 0.8969], ["Y", 0.2364, 0.1745, 0.2965], ["N", 0.5534, 0.8, 0.8897], ["N", 0.6489, 0.0839, 0.2653], ["O", 0.053, 0.4207, 0.1468], ["O", 0.3998, 0.986, 0.8609], ["Si", 0.9867, 0.6491, 0.4341], ["O", 0.6984, 0.8813, 0.5374], ["O", 0.8416, 0.6521, 0.7481], ["O", 0.951, 0.5825, 0.3172], ["O", 0.3182, 0.7467, 0.1246], ["Y", 0.5909, 0.4688, 0.1206], ["O", 0.6073, 0.3095, 0.7708], ["O", 0.6325, 0.0383, 0.6846], ["Y", 0.5354, 0.2067, 0.3731], ["Y", 0.683, 0.7084, 0.4408], ["O", 0.2751, 0.9746, 0.2776], ["O", 0.454, 0.5624, 0.2282], ["O", 0.9641, 0.4324, 0.9018], ["O", 0.8451, 0.8802, 0.7531], ["N", 0.4764, 0.751, 0.4116]]}, "structure_after_r2scan": {"lattice_angstrom": [[11.207, 0.094, 0.166], [0.094, 11.677, -0.023], [0.166, -0.023, 11.418]], "sites_fractional": [["Si", 0.4266, 0.6239, 0.3551], ["O", 0.2179, 0.1172, 0.6385], ["Si", 0.3854, 0.2585, 0.081], ["O", 0.4744, 0.4807, 0.6887], ["O", 0.2571, 0.2927, 0.1462], ["O", 0.9802, 0.059, 0.6195], ["O", 0.1443, 0.9381, 0.5156], ["O", 0.1, 0.7239, 0.4159], ["O", 0.7257, 0.7476, 0.2665], ["Si", 0.1116, 0.0685, 0.5552], ["O", 0.1132, 0.9872, 0.8113], ["O", 0.5996, 0.3815, 0.2907], ["O", 0.0584, 0.8732, 0.1049], ["O", 0.3539, 0.197, 0.4541], ["Si", 0.1907, 0.6274, 0.4878], ["Si", 0.589, 0.3959, 0.6541], ["O", 0.5324, 0.0379, 0.4742], ["O", 0.7834, 0.1811, 0.8736], ["Si", 0.564, 0.6614, 0.9437], ["Si", 0.6574, 0.0206, 0.5371], ["Y", 0.6476, 0.8578, 0.728], ["O", 0.4157, 0.8244, 0.6981], ["O", 0.1943, 0.5901, 0.0381], ["O", 0.9892, 0.7586, 0.8952], ["O", 0.1916, 0.3594, 0.8412], ["O", 0.4, 0.2142, 0.6972], ["O", 0.8987, 0.9584, 0.9731], ["Si", 0.8488, 0.4839, 0.2923], ["O", 0.6349, 0.6804, 0.6502], ["Y", 0.2425, 0.1379, 0.8494], ["O", 0.2169, 0.0764, 0.0299], ["O", 0.6974, 0.329, 0.0165], ["N", 0.6018, 0.3418, 0.5187], ["O", 0.0412, 0.2018, 0.8913], ["Y", 0.8506, 0.1313, 0.3049], ["Y", 0.9953, 0.5539, 0.0406], ["Y", 0.2612, 0.4742, 0.1991], ["O", 0.8719, 0.7377, 0.0775], ["O", 0.7209, 0.4725, 0.6688], ["O", 0.5062, 0.9512, 0.1449], ["O", 0.635, 0.6711, 0.073], ["Y", 0.0299, 0.0919, 0.0613], ["O", 0.8418, 0.1623, 0.1025], ["Si", 0.3048, 0.6836, 0.0117], ["Y", 0.9074, 0.9119, 0.5199], ["N", 0.4284, 0.5998, 0.9672], ["O", 0.6234, 0.1102, 0.019], ["O", 0.427, 0.3951, 0.0735], ["N", 0.2901, 0.5732, 0.3938], ["Y", 0.3283, 0.9346, 0.0658], ["Si", 0.7096, 0.5965, 0.739], ["N", 0.8994, 0.3509, 0.3235], ["Y", 0.7794, 0.3756, 0.8414], ["Y", 0.1194, 0.8757, 0.293], ["Si", 0.7412, 0.1944, 0.0134], ["N", 0.4458, 0.1722, 0.1852], ["O", 0.1455, 0.3604, 0.3376], ["Y", 0.0598, 0.3471, 0.5219], ["Y", 0.5377, 0.1457, 0.8242], ["O", 0.8716, 0.7178, 0.4926], ["Si", 0.5653, 0.0796, 0.1536], ["N", 0.8004, 0.5362, 0.1613], ["O", 0.5317, 0.5527, 0.4445], ["Y", 0.1941, 0.8497, 0.7133], ["Y", 0.3813, 0.4141, 0.8695], ["N", 0.3969, 0.2301, 0.9362], ["N", 0.6588, 0.563, 0.8726], ["O", 0.2409, 0.6779, 0.6072], ["Y", 0.434, 0.652, 0.6084], ["Si", 0.0334, 0.3246, 0.2498], ["O", 0.9807, 0.329, 0.7115], ["O", 0.2307, 0.3402, 0.5897], ["Si", 0.9547, 0.8393, 0.0153], ["O", 0.7456, 0.5167, 0.3998], ["O", 0.0631, 0.5527, 0.5186], ["O", 0.9543, 0.9577, 0.3446], ["Si", 0.6214, 0.4406, 0.4158], ["Si", 0.0507, 0.3339, 0.8354], ["Y", 0.9308, 0.0558, 0.8026], ["Si", 0.925, 0.7647, 0.766], ["Si", 0.7569, 0.6782, 0.1492], ["Si", 0.3099, 0.2245, 0.5893], ["O", 0.776, 0.0814, 0.4885], ["O", 0.0239, 0.7808, 0.6651], ["N", 0.0451, 0.1822, 0.2239], ["Y", 0.4624, 0.9246, 0.3345], ["Si", 0.4169, 0.8431, 0.843], ["O", 0.0977, 0.1661, 0.458], ["N", 0.2899, 0.7906, 0.905], ["Y", 0.2346, 0.171, 0.2931], ["N", 0.5526, 0.7949, 0.8862], ["N", 0.6574, 0.0911, 0.2644], ["O", 0.0568, 0.4258, 0.1503], ["O", 0.4088, 0.9852, 0.8623], ["Si", 0.98, 0.6437, 0.4408], ["O", 0.6966, 0.8816, 0.5297], ["O", 0.8435, 0.6522, 0.7481], ["O", 0.9525, 0.5817, 0.3202], ["O", 0.3033, 0.7594, 0.1349], ["Y", 0.5931, 0.4739, 0.1174], ["O", 0.6058, 0.3143, 0.7674], ["O", 0.6358, 0.0381, 0.6801], ["Y", 0.5379, 0.2103, 0.3717], ["Y", 0.6772, 0.7082, 0.4391], ["O", 0.278, 0.975, 0.274], ["O", 0.4521, 0.5679, 0.2288], ["O", 0.9625, 0.4253, 0.9104], ["O", 0.839, 0.879, 0.752], ["N", 0.4668, 0.7519, 0.4135]]}, "run_times": ["r²SCAN and HSE06 on the channel's crystal in our DFT code (4 atoms): 11 s on 16 vCPUs (Intel Xeon).", "melt, quench and vibrations of the glass with PET-MAD, 6 runs (109 atoms): 2,587 to 2,685 s each on 4 vCPUs (AMD EPYC).", "r²SCAN relaxation of the glass in our DFT code, 6 runs (109 atoms): 189 to 656 s each on 16 vCPUs (AMD EPYC, Intel Xeon).", "levels of the glass in our DFT code, once with HSE06 and twice with dielectric-dependent PBE0, 6 runs (109 atoms): 185 to 458 s each on 16 vCPUs (AMD EPYC, Intel Xeon).", "melt and quench of the insulator on the channel with PET-MAD, 10 runs (290 atoms): 515 to 1,309 s each on 16 vCPUs (AMD EPYC, Intel Xeon).", "r²SCAN relaxation of the stack in our DFT code, 10 runs (380 atoms): 446 to 1,034 s each on 16 vCPUs (Intel Xeon)."]}